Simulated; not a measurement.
{"material": "amorphous SiO₂/largely crystalline HfO₂ with an oxide layer of 50% Nb and 50% Sn", "family": "dipole layers between amorphous silica and largely crystalline hafnia", "design": {"dopant": "Sn", "codopant": "Nb", "share": 50}, "added_cations_1e14_per_cm2": {"Nb": 3.63, "Sn": 3.63}, "method": "Learned potentials made this structure. NEP89 quenched the two films, and PET-MAD relaxed them, and then, with every mass set to 25 u, melted the middle of the stack at 5000 K, held it at 3200 K for 4.5 ps, cooled it to 1400 K in 9 ps and then to 100 K, and relaxed it. r²SCAN at 500 eV (PAW, Γ point, dipole correction) then relaxed it for up to 12 steps, towards 0.12 eV/Å. Atoms tagged 0 stayed where the potentials put them, and those tagged 2 moved as one body. The undoped stacks' and crystalline oxides' values were calculated beforehand in the DFT code, with the same PAW files. A threshold shift is the vacuum step of a blank, which is the same stack with a layer of HfO₂, less this stack's.", "check_against_measurements": "This method missed its check: for six elements, differences between mean shifts were 0.32 V off, where 0.25 was allowed and predicting no change gives 0.44. That supports a large change's direction, and not its size. The other quantities are unchecked. No measured shift was compared for Nb. No measured shift was compared for Sn.", "limits": "There is no silicon channel, gate metal or fixed charge, and the layer was put at the interface by hand. The potentials have no explicit long-range electrostatics. PET-MAD's energies favour large dipoles more than r²SCAN's do, so it probably exaggerates differences between layers. The slab's free faces can set its gap. The melt's height is fixed by an assumed volume for each oxide, which the added thickness mostly repeats.", "note": "This is one small glass. Its step scatters from glass to glass by 0.6 to 1.2 V, depending on the layer, so only the mean of many is a prediction. A state's shares are as the DFT code divides it among the atoms, and another division would give other shares.", "zero_of_the_shifts": "The blank only adds HfO₂ to HfO₂, which should shift nothing, yet its vacuum step lies 0.26 ± 0.05 V from that of the stack with no layer, for an unknown cause. So the zero of these shifts is unsure by about that much, and those from the blank were mostly more negative than the measured ones. This layer's mean shift is negative from the blank and positive from the stack with no layer, so the calculation doesn't show which way it moves a threshold.", "threshold_shift_of_all_cells_V": {"mean": -0.095, "standard_error": 0.073, "cells": 119, "mean_from_the_stack_with_no_layer": 0.182}, "r2SCAN": {"vacuum_step_hafnia_less_silica_eV": -2.467, "slab_gap_eV": 1.023, "highest_filled_state_shares": {"O": 0.94, "Si": 0.06, "Hf": 0.0, "Sn": 0.0, "Nb": 0.0}, "lowest_empty_state_shares": {"O": 0.55, "Si": 0.03, "Hf": 0.01, "Sn": 0.33, "Nb": 0.08}, "threshold_shift_V": 0.787, "largest_force_left_eV_per_angstrom": 0.117, "dopants": {"Nb": {"effective_coordination_number": 4.45, "oxygen_bond_angstrom": 1.901, "share_of_its_oxygens_on_Si": 0.11, "share_of_its_oxygens_on_Hf": 0.72}, "Sn": {"effective_coordination_number": 4.07, "oxygen_bond_angstrom": 1.968, "share_of_its_oxygens_on_Si": 0.5, "share_of_its_oxygens_on_Hf": 0.21}}, "Si_O_Si_bridges": 43, "oxygens_on_one_Si": 10, "O_O_bonds": 0}, "structure_from_the_learned_potentials": {"cell_angstrom": [10.5, 10.5, 30.0], "elements": "O O Si O O Si O Si Si O O O Si O O O O O O O O O O Si O O O O O Si Si O Si Si O O O O Si O O O O Si Si O Si Si Si O O Si Si O Si O O O Si O O O Si O Si O O Si O O O Si O O Hf O O O Hf O Hf O O O O O O Hf O O Hf O O O O O Hf O Hf O Hf O Hf O Hf Hf O Hf Hf Hf O Hf O O Hf O O Hf O Hf O Hf O O O O O O O O Hf Hf O Hf O O O O Hf O Hf O O O O O O Sn O Nb Nb Sn Sn O Sn O O O O O Nb O O O Nb O O O O O", "tags": "10111001000001111011110001100110010111100010001010000010110100100001101012122121121112211211112112221122221222212121212211221221111211122221121211111111111111111111111111", "positions_angstrom": [[7.315, 5.558, 9.952], [4.267, 9.809, 8.954], [2.147, 1.379, 11.847], [5.141, 3.953, 13.025], [0.548, 1.746, 11.949], [1.011, 0.326, 6.906], [6.202, 9.382, 7.033], [7.361, 0.17, 12.502], [4.406, 6.244, 7.375], [1.91, 1.123, 5.805], [3.037, 5.492, 7.766], [6.726, 3.792, 5.346], [10.164, 8.204, 6.794], [1.119, 6.384, 10.167], [8.684, 9.719, 12.421], [2.476, 10.468, 12.643], [8.647, 3.118, 11.725], [7.624, 4.59, 7.764], [2.199, 9.072, 10.45], [6.021, 9.788, 12.722], [2.956, 2.602, 12.503], [2.666, 1.101, 10.328], [8.337, 10.475, 8.024], [10.288, 6.881, 9.335], [7.386, 8.302, 9.072], [1.752, 3.916, 9.47], [6.643, 7.587, 11.482], [5.408, 3.419, 7.627], [9.9, 5.67, 8.329], [2.579, 8.948, 12.013], [5.611, 8.233, 12.501], [10.489, 1.35, 7.612], [3.357, 1.663, 6.332], [1.61, 4.938, 10.703], [8.288, 2.269, 6.692], [0.525, 4.362, 11.808], [3.083, 5.002, 11.423], [5.556, 4.222, 17.363], [7.555, 7.087, 10.19], [9.252, 4.658, 5.842], [2.946, 2.609, 7.613], [0.332, 9.541, 6.181], [4.029, 8.259, 12.113], [2.288, 4.052, 7.941], [7.985, 3.82, 6.373], [8.599, 2.178, 9.328], [7.631, 2.516, 10.544], [4.647, 9.438, 7.413], [2.776, 10.225, 9.458], [0.233, 6.815, 6.159], [1.908, 10.267, 8.131], [6.268, 4.406, 8.617], [8.918, 1.454, 7.93], [4.84, 5.424, 6.009], [3.519, 4.117, 12.732], [10.433, 8.205, 8.408], [1.442, 8.025, 12.761], [6.371, 3.308, 9.937], [7.622, 9.087, 7.687], [9.201, 7.223, 10.516], [4.16, 0.255, 6.559], [5.475, 5.844, 8.584], [10.16, 3.079, 12.326], [4.175, 7.852, 7.165], [10.364, 5.351, 6.797], [8.543, 8.26, 6.634], [1.026, 4.237, 6.94], [4.74, 7.768, 15.262], [5.64, 7.469, 13.95], [4.233, 2.712, 5.415], [7.115, 1.101, 11.201], [5.255, 3.833, 6.031], [5.582, 7.838, 20.992], [6.705, 0.794, 24.594], [7.094, 2.597, 20.593], [6.708, 4.294, 24.604], [1.454, 0.792, 24.595], [8.125, 0.768, 20.865], [2.749, 9.534, 24.226], [0.5, 10.074, 18.789], [7.152, 6.1, 20.575], [9.475, 2.542, 22.835], [2.872, 4.318, 20.683], [7.743, 9.295, 15.968], [4.378, 1.86, 14.836], [9.146, 7.794, 24.647], [6.753, 6.04, 22.642], [4.416, 4.304, 19.311], [5.638, 4.375, 20.973], [6.75, 9.544, 22.637], [1.622, 6.121, 20.416], [0.328, 0.78, 21.027], [2.859, 7.848, 20.696], [5.5, 0.475, 20.835], [6.754, 2.55, 22.64], [3.208, 6.068, 18.947], [9.601, 4.22, 19.3], [1.502, 6.038, 22.642], [2.752, 2.538, 24.228], [6.706, 7.795, 24.596], [7.113, 9.426, 20.531], [8.216, 4.341, 20.835], [8.001, 9.54, 24.221], [4.222, 9.536, 22.835], [0.088, 0.792, 23.121], [8.002, 2.54, 24.225], [9.99, 3.091, 13.997], [8.002, 6.041, 24.228], [2.75, 6.036, 24.23], [0.087, 7.791, 23.122], [3.895, 7.788, 24.653], [0.279, 10.029, 16.592], [3.9, 4.286, 24.654], [5.711, 6.099, 19.095], [5.336, 7.788, 23.125], [0.45, 7.84, 20.954], [4.224, 6.038, 22.842], [9.6, 0.955, 19.394], [1.453, 7.788, 24.598], [0.09, 4.291, 23.125], [0.376, 2.57, 19.094], [1.589, 9.499, 20.479], [9.146, 0.788, 24.646], [9.473, 9.542, 22.829], [3.159, 7.694, 15.014], [3.894, 0.783, 24.648], [1.504, 2.548, 22.641], [2.129, 0.199, 16.54], [0.365, 4.332, 20.967], [2.842, 0.82, 20.751], [4.33, 7.724, 19.368], [5.341, 4.29, 23.129], [0.305, 5.831, 18.815], [1.762, 2.624, 20.542], [9.554, 1.222, 16.668], [4.226, 2.541, 22.841], [1.5, 9.539, 22.639], [9.149, 4.289, 24.648], [5.335, 0.788, 23.123], [9.678, 4.009, 16.971], [9.978, 6.291, 16.902], [1.457, 4.291, 24.603], [8.159, 7.802, 20.624], [9.474, 6.041, 22.838], [0.12, 9.948, 14.647], [8.349, 2.572, 18.997], [5.251, 0.716, 17.499], [6.025, 2.607, 14.139], [6.104, 8.702, 18.645], [9.181, 2.804, 15.711], [6.611, 5.695, 17.256], [10.006, 8.636, 13.387], [3.914, 0.424, 16.008], [8.056, 10.238, 18.619], [1.711, 6.463, 14.396], [10.272, 8.19, 16.949], [3.189, 2.5, 18.913], [7.363, 3.188, 15.494], [8.123, 5.656, 18.629], [7.388, 1.222, 13.769], [6.77, 9.856, 17.289], [8.032, 5.954, 16.1], [5.547, 2.48, 19.373], [10.186, 6.879, 14.257], [4.247, 0.935, 19.429], [2.814, 4.895, 13.957], [5.04, 9.316, 15.782], [1.128, 5.719, 16.093], [3.536, 9.639, 18.97], [5.295, 6.919, 16.53]]}, "structure_after_r2SCAN": {"cell_angstrom": [10.5, 10.5, 30.0], "elements": "O O Si O O Si O Si Si O O O Si O O O O O O O O O O Si O O O O O Si Si O Si Si O O O O Si O O O O Si Si O Si Si Si O O Si Si O Si O O O Si O O O Si O Si O O Si O O O Si O O Hf O O O Hf O Hf O O O O O O Hf O O Hf O O O O O Hf O Hf O Hf O Hf O Hf Hf O Hf Hf Hf O Hf O O Hf O O Hf O Hf O Hf O O O O O O O O Hf Hf O Hf O O O O Hf O Hf O O O O O O Sn O Nb Nb Sn Sn O Sn O O O O O Nb O O O Nb O O O O O", "tags": "10111001000001111011110001100110010111100010001010000010110100100001101012122121121112211211112112221122221222212121212211221221111211122221121211111111111111111111111111", "positions_angstrom": [[7.37, 5.578, 9.969], [4.267, 9.809, 8.954], [2.164, 1.457, 11.791], [5.169, 4.064, 12.838], [0.56, 1.814, 11.857], [1.011, 0.326, 6.906], [6.202, 9.382, 7.033], [7.336, 0.22, 12.462], [4.406, 6.244, 7.375], [1.91, 1.123, 5.805], [3.037, 5.492, 7.766], [6.726, 3.792, 5.346], [10.164, 8.204, 6.794], [1.143, 6.432, 10.129], [8.638, 9.778, 12.247], [2.487, 10.556, 12.63], [8.654, 3.17, 11.682], [7.624, 4.59, 7.764], [2.141, 9.162, 10.435], [6.006, 9.836, 12.693], [2.933, 2.712, 12.435], [2.722, 1.154, 10.297], [8.337, 10.475, 8.024], [10.288, 6.881, 9.335], [7.386, 8.302, 9.072], [1.74, 3.916, 9.466], [6.649, 7.621, 11.479], [5.408, 3.419, 7.627], [9.9, 5.67, 8.329], [2.564, 9.036, 11.976], [5.585, 8.289, 12.444], [10.489, 1.35, 7.612], [3.357, 1.663, 6.332], [1.622, 4.986, 10.652], [8.288, 2.269, 6.692], [0.54, 4.445, 11.777], [3.097, 5.097, 11.336], [5.42, 4.452, 17.07], [7.57, 7.104, 10.199], [9.252, 4.658, 5.842], [2.946, 2.609, 7.613], [0.332, 9.541, 6.181], [4.012, 8.348, 12.03], [2.288, 4.052, 7.941], [7.985, 3.82, 6.373], [8.599, 2.178, 9.328], [7.627, 2.568, 10.517], [4.647, 9.438, 7.413], [2.788, 10.268, 9.441], [0.233, 6.815, 6.159], [1.908, 10.267, 8.131], [6.268, 4.406, 8.617], [8.918, 1.454, 7.93], [4.84, 5.424, 6.009], [3.539, 4.216, 12.634], [10.433, 8.205, 8.408], [1.419, 8.081, 12.677], [6.354, 3.346, 9.933], [7.622, 9.087, 7.687], [9.232, 7.272, 10.557], [4.16, 0.255, 6.559], [5.475, 5.844, 8.584], [10.178, 3.143, 12.243], [4.175, 7.852, 7.165], [10.364, 5.351, 6.797], [8.543, 8.26, 6.634], [1.026, 4.237, 6.94], [4.613, 7.951, 15.135], [5.538, 7.518, 13.886], [4.233, 2.712, 5.415], [7.04, 1.209, 11.218], [5.255, 3.833, 6.031], [5.44, 8.053, 20.712], [6.569, 1.019, 24.311], [6.955, 2.8, 20.307], [6.572, 4.518, 24.321], [1.318, 1.017, 24.311], [8.009, 0.99, 20.588], [2.613, 9.759, 23.942], [0.381, 10.266, 18.515], [7.015, 6.319, 20.309], [9.339, 2.767, 22.552], [2.735, 4.53, 20.398], [7.605, 9.328, 15.778], [4.401, 2.027, 14.611], [9.01, 8.019, 24.363], [6.617, 6.265, 22.359], [4.273, 4.521, 19.023], [5.493, 4.584, 20.693], [6.614, 9.769, 22.354], [1.488, 6.339, 20.126], [0.205, 1.003, 20.737], [2.733, 8.05, 20.408], [5.383, 0.725, 20.56], [6.618, 2.775, 22.357], [3.066, 6.275, 18.665], [9.468, 4.431, 19.044], [1.366, 6.263, 22.359], [2.616, 2.763, 23.945], [6.57, 8.02, 24.312], [6.982, 9.648, 20.257], [8.069, 4.553, 20.567], [7.865, 9.765, 23.937], [4.086, 9.761, 22.552], [-0.048, 1.017, 22.837], [7.866, 2.765, 23.941], [10.01, 3.167, 13.904], [7.866, 6.266, 23.944], [2.614, 6.26, 23.946], [-0.049, 8.016, 22.838], [3.759, 8.013, 24.369], [0.184, 10.168, 16.332], [3.764, 4.511, 24.371], [5.584, 6.302, 18.846], [5.2, 8.013, 22.841], [0.323, 8.063, 20.67], [4.088, 6.263, 22.558], [9.475, 1.162, 19.094], [1.317, 8.012, 24.314], [-0.045, 4.516, 22.842], [0.241, 2.786, 18.817], [1.48, 9.711, 20.194], [9.01, 1.013, 24.362], [9.337, 9.767, 22.546], [3.031, 7.864, 14.903], [3.758, 1.008, 24.364], [1.368, 2.773, 22.358], [1.984, 0.478, 16.218], [0.232, 4.546, 20.696], [2.723, 1.048, 20.495], [4.193, 7.931, 19.061], [5.205, 4.515, 22.845], [0.164, 6.032, 18.546], [1.623, 2.833, 20.261], [9.449, 1.344, 16.509], [4.09, 2.765, 22.558], [1.364, 9.764, 22.355], [9.014, 4.514, 24.365], [5.2, 1.013, 22.839], [9.574, 4.197, 16.746], [9.867, 6.45, 16.6], [1.321, 4.516, 24.32], [8.02, 8.024, 20.341], [9.338, 6.266, 22.555], [-0.015, 9.967, 14.407], [8.211, 2.787, 18.716], [5.07, 0.899, 17.257], [6.063, 2.717, 13.91], [5.954, 8.956, 18.415], [9.103, 2.933, 15.546], [6.494, 5.91, 17.003], [9.926, 8.615, 13.145], [3.786, 0.62, 15.723], [7.914, 10.448, 18.349], [1.687, 6.537, 14.249], [10.234, 8.325, 16.714], [3.044, 2.705, 18.636], [7.313, 3.379, 15.293], [7.993, 5.868, 18.356], [7.398, 1.256, 13.756], [6.638, 10.044, 17.024], [7.882, 6.159, 15.818], [5.406, 2.702, 19.079], [10.127, 6.912, 14.107], [4.113, 1.158, 19.154], [2.894, 5.028, 13.877], [4.926, 9.528, 15.519], [1.069, 5.808, 15.927], [3.358, 9.851, 18.716], [5.122, 7.205, 16.477]]}, "run_times": ["melt and quench of 2 cells with the learned potential PET-MAD, 64 runs (170 atoms): 2,131 to 8,545 s each on 4 vCPUs (AMD EPYC, Intel Xeon).", "r²SCAN relaxation, 128 runs (170 atoms): 104 to 881 s each on 16 vCPUs (AMD EPYC, Intel Xeon).", "HSE06 single point, 3 runs (170 atoms): 659 to 1,040 s each on 16 vCPUs (AMD EPYC, Intel Xeon)."]}